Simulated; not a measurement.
{"formula": "Sr2Pt4GaSn3", "space_group": "P-4m2", "property": "electric field gradients and quadrupole couplings", "method": {"name": "r²SCAN", "program": "dft", "known_error": "These runs use's own PAW data, which differ from the ground state's."}, "notes": ["The gradients are for atoms at rest. Vzz is the tensor's principal value of largest size. A coupling is the size of eQVzz/h, for the isotope's tabulated quadrupole moment Q (Stone, IAEA, INDC(NDS)-0833, 2021). A site's number counts its element's sites in the structure's order.", "Spin–orbit coupling is left out, which can move the gradients at and beside Pt and Sn. In our tests it moved some heavy elements' by next to nothing, and Bi's in Bi₂Se₃ by over half."], "caution": "Some of these results are doubtful; see the notes after them.", "structure": {"cell": {"a": 4.583, "c": 10.668}, "sites": [["Sr", "2g", 0, 0.5, 0.2507], ["Pt", "1a", 0, 0, 0], ["Pt", "1b", 0.5, 0.5, 0], ["Pt", "2g", 0, 0.5, 0.6228], ["Ga", "1c", 0.5, 0.5, 0.5], ["Sn", "1d", 0, 0, 0.5], ["Sn", "2g", 0, 0.5, 0.8717]], "relaxed_in": "r²SCAN", "starting_structure": "a calculated one from the Alexandria database"}, "values": {"sites": {"Sr": {"Vzz_1e21_V_per_m2": 1.03, "asymmetry": 0.01, "isotope": "87Sr", "quadrupole_coupling_size_MHz": 7.61, "highest_NQR_line_MHz": 1.27}, "Pt1": {"Vzz_1e21_V_per_m2": 5.46, "asymmetry": 0.0, "Vzz_axis": "along c"}, "Pt2": {"Vzz_1e21_V_per_m2": 5.44, "asymmetry": 0.0, "Vzz_axis": "along c"}, "Pt3": {"Vzz_1e21_V_per_m2": 8.76, "asymmetry": 0.38, "Vzz_axis": "at right angles to c"}, "Ga": {"Vzz_1e21_V_per_m2": -1.31, "asymmetry": 0.0, "isotope": "69Ga", "quadrupole_coupling_size_MHz": 5.41, "highest_NQR_line_MHz": 2.7}, "Sn1": {"Vzz_1e21_V_per_m2": -7.18, "asymmetry": 0.0}, "Sn2": {"Vzz_1e21_V_per_m2": -2.32, "asymmetry": 0.11}}}, "ground_state": {"method": "r²SCAN", "program": "dft", "energy_above_hull_meV_per_atom": 26, "magnetic_order": "none"}, "notes_on_the_results": {"notes": ["At Pt2, a coarser mesh of k-points changes the gradient by 7%.", "By Löwdin's projections in the DFT code, Pt1's d orbitals hold 9.12 electrons, and dxy + dx²−y² − (dxz + dyz)/2 − dz² is −0.03, with z along the axis of Vzz; Pt2's d orbitals hold 9.12 electrons, and dxy + dx²−y² − (dxz + dyz)/2 − dz² is −0.03, with z along the axis of Vzz; Pt3's d orbitals hold 9.08 electrons, and dxy + dx²−y² − (dxz + dyz)/2 − dz² is +0.02, with z along the axis of Vzz. These counts move charge from anions to cations, so they compare only between sites with like neighbours, and to about 0.03 electron. A positive imbalance makes Vzz more positive, but uneven p orbitals, which aren't counted, often outweigh it.", "The gradient at Pt1, Pt2 and Pt3 is what is left of large parts that cancel.", "At Sr, Ga, Sn1 and Sn2, a coarser mesh of k-points may change the gradient by up to a quarter, or by 0.04 × 10²¹ V/m² where it is small.", "We haven't compared a gradient at Pt1, Pt2 and Pt3 with measurement, so the known error doesn't cover it."]}, "run_times": {"this_property": ["r²SCAN single point with electric field gradients (10 atoms, 1,800 k-points): 2.8 min on 4 vCPUs (Intel Xeon).", "r²SCAN single point with electric field gradients on a coarser k-mesh as a check (10 atoms, 784 k-points): 88 s on 4 vCPUs (Intel Xeon).", "r²SCAN single point (10 atoms, 384 k-points): 58 s on 4 vCPUs (Intel Xeon).", "Together these used 21 vCPU-minutes."]}}